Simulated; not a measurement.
{"formula": "CaAgP", "space_group": "P-62m", "property": "vacancy", "of": {"defect": "Ca vacancy", "charge": 0}, "method": {"name": "r²SCAN supercell, relaxed in a fixed cell", "program": "dft", "known_error": "In 25 pure metals the vacancy's energy was 0.3 eV from the measured one on average and up to 1.1 eV off; no alloy or metallic compound was checked, and of magnetic compounds only two oxides, whose O vacancies were 0.3 and 0.9 eV too high."}, "caution": "The crystal's structure or ground state is in some doubt; see the notes after the results.", "values": {"formation_energy_with_its_atom_put_in_its_element_eV": null, "element_as": null, "change_of_net_moment_muB": null}, "structure": {"cell": {"a": 7.031, "c": 4.184}, "sites": [["Ca", "3f", 0.4119, 0, 0], ["Ag", "3g", 0.7482, 0, 0.5], ["P", "1a", 0, 0, 0], ["P", "2d", "1/3", "2/3", 0.5]], "relaxed_in": "r²SCAN", "starting_structure": "a measured one from the Crystallography Open Database"}, "ground_state": {"method": "r²SCAN", "program": "dft", "energy_above_hull_meV_per_atom": 0, "magnetic_order": "none"}, "notes_on_the_results": {"notes": ["Its energy isn't settled. It seems to shift the Fermi level of so small a supercell, which can make its energy far too high. In a supercell of 63 atoms that repeats every 10.9 Å, the calculation gave 3.99 eV for the vacancy, against fcc Ca (space group Fm-3m). A lone vacancy's energy in this crystal may be very different, so nothing here counts as a value. A learned potential (PET-OMat) gave DFT its first guess.", "The remaining notes are on the crystal's structure and ground state.", "The ground state's bands, in r²SCAN, touch or overlap only slightly, and that functional can close a real gap."]}, "run_times": {"this_property": ["The learned potential PET-OMat, relaxations of a supercell with a vacancy (62 atoms, 1 defect position): 25 s on 16 vCPUs (Intel Xeon).", "r²SCAN relaxation in a fixed cell, 2 runs (12 k-points, 4 steps): 48 s (62 atoms) and 52 s (63 atoms) on 16 vCPUs (AMD EPYC).", "r²SCAN single point, 5 runs: from 10 s (9 atoms, 224 k-points) to 77 s (62 atoms, 12 k-points, spin-polarised) on 16 vCPUs (AMD EPYC), summing to 4.4 min.", "r²SCAN single point (9 atoms, 84 k-points): 15 s on 4 vCPUs (AMD EPYC).", "Together these used 1.8 vCPU-hours.", "Its runs, timed or not, include those on the perfect crystal, but not any shared ones behind its element's energy."]}}